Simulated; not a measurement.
{"material": "amorphous SiO₂/largely crystalline HfO₂ with an oxide layer of Ba", "family": "dipole layers between amorphous silica and largely crystalline hafnia", "design": {"dopant": "Ba", "codopant": null, "share": 50}, "added_cations_1e14_per_cm2": {"Ba": 7.26}, "method": "Learned potentials made this structure. NEP89 quenched the two films, and PET-MAD relaxed them, and then, with every mass set to 25 u, melted the middle of the stack at 5000 K, held it at 3200 K for 4.5 ps, cooled it to 1400 K in 9 ps and then to 100 K, and relaxed it. r²SCAN at 500 eV (PAW, Γ point, dipole correction) then relaxed it for up to 12 steps, towards 0.12 eV/Å. Atoms tagged 0 stayed where the potentials put them, and those tagged 2 moved as one body. The undoped stacks' and crystalline oxides' values were calculated beforehand in the DFT code, with the same PAW files. A threshold shift is the vacuum step of a blank, which is the same stack with a layer of HfO₂, less this stack's.", "check_against_measurements": "This method missed its check: for six elements, differences between mean shifts were 0.32 V off, where 0.25 was allowed and predicting no change gives 0.44. That supports a large change's direction, and not its size. The other quantities are unchecked. No measured shift was compared for Ba.", "limits": "There is no silicon channel, gate metal or fixed charge, and the layer was put at the interface by hand. The potentials have no explicit long-range electrostatics. PET-MAD's energies favour large dipoles more than r²SCAN's do, so it probably exaggerates differences between layers. The slab's free faces can set its gap. The melt's height is fixed by an assumed volume for each oxide, which the added thickness mostly repeats.", "note": "This is one small glass. Its step scatters from glass to glass by 0.6 to 1.2 V, depending on the layer, so only the mean of many is a prediction. A state's shares are as the DFT code divides it among the atoms, and another division would give other shares.", "zero_of_the_shifts": "The blank only adds HfO₂ to HfO₂, which should shift nothing, yet its vacuum step lies 0.26 ± 0.05 V from that of the stack with no layer, for an unknown cause. So the zero of these shifts is unsure by about that much, and those from the blank were mostly more negative than the measured ones.", "threshold_shift_of_all_cells_V": {"mean": -1.329, "standard_error": 0.079, "cells": 126, "mean_from_the_stack_with_no_layer": -1.066}, "r2SCAN": {"vacuum_step_hafnia_less_silica_eV": 0.374, "slab_gap_eV": 3.63, "highest_filled_state_shares": {"O": 0.94, "Si": 0.0, "Hf": 0.05, "Ba": 0.01}, "lowest_empty_state_shares": {"O": 0.71, "Si": 0.23, "Hf": 0.02, "Ba": 0.04}, "threshold_shift_V": -1.789, "largest_force_left_eV_per_angstrom": 1.316, "dopants": {"Ba": {"effective_coordination_number": 5.5, "oxygen_bond_angstrom": 2.678, "share_of_its_oxygens_on_Si": 0.36, "share_of_its_oxygens_on_Hf": 0.67}}, "Si_O_Si_bridges": 45, "oxygens_on_one_Si": 6, "O_O_bonds": 0}, "structure_from_the_learned_potentials": {"cell_angstrom": [10.5, 10.5, 30.0], "elements": "O O O O O Si Si O Si Si Si O Si Si O O O Si O Si Si O O Si Si Si O O O O O Si O O O O O O O O Si O O O Si O O O O O O O O Si O O O Si Si O Si Si Si O Si O Si O O O O O Hf O O O Hf O Hf O O O O O O O Hf O O O Hf Hf O O O O Hf O O O O O O Hf Hf O Hf O Hf O O Hf O O Hf Hf O O Hf O Hf O Hf O Hf O Hf O O Hf O Hf O O Hf O O O O O O O Hf Hf O O Ba Ba Ba Ba O O O Ba O Ba Ba O O Ba", "tags": "1010110000001111001011010011000100110011101000010101110010110100101101102112222212121122122122212121111111122221112221122112111222121212212112111111111111111111", "positions_angstrom": [[10.115, 7.796, 11.36], [6.463, 9.793, 5.402], [8.637, 5.791, 12.815], [7.145, 3.904, 5.783], [6.015, 5.356, 12.876], [9.336, 0.776, 9.153], [5.062, 9.721, 6.24], [4.737, 3.018, 6.326], [2.286, 0.317, 6.32], [1.471, 7.931, 7.589], [6.609, 5.971, 8.675], [3.157, 4.156, 8.056], [2.047, 5.758, 11.88], [9.55, 4.666, 12.112], [1.213, 8.165, 9.176], [3.391, 5.017, 12.504], [5.326, 6.929, 8.301], [5.747, 4.28, 6.518], [2.219, 7.266, 12.384], [3.699, 2.698, 7.516], [0.405, 8.792, 10.452], [5.002, 3.962, 10.784], [3.79, 0.089, 5.684], [4.818, 5.311, 11.738], [8.681, 3.822, 6.351], [6.807, 9.943, 8.669], [10.0, 10.086, 9.976], [4.755, 6.826, 11.103], [4.597, 8.189, 6.13], [6.177, 4.528, 8.069], [0.676, 4.201, 8.695], [4.247, 2.561, 10.264], [8.748, 3.639, 7.971], [8.982, 10.395, 5.463], [0.673, 5.008, 12.348], [6.938, 6.252, 10.21], [1.889, 9.407, 7.031], [8.011, 6.479, 7.955], [9.817, 2.17, 9.872], [7.69, 0.703, 9.204], [2.15, 4.276, 9.322], [4.516, 2.015, 8.735], [3.218, 1.298, 13.395], [9.978, 0.842, 7.679], [9.97, 1.032, 6.063], [5.452, 10.163, 7.779], [8.366, 7.775, 5.64], [2.615, 2.985, 10.281], [2.732, 6.909, 7.336], [1.546, 9.594, 11.404], [0.962, 0.732, 5.456], [1.968, 9.201, 14.044], [4.584, 1.326, 11.207], [2.471, 8.877, 12.57], [9.45, 2.54, 5.704], [2.49, 1.681, 7.193], [6.9, 7.786, 12.27], [7.912, 9.303, 5.981], [6.208, 7.606, 10.825], [6.393, 8.946, 9.928], [9.066, 6.73, 6.695], [7.213, 6.486, 13.247], [4.341, 6.862, 6.991], [4.889, 5.607, 6.086], [4.393, 0.492, 12.645], [9.337, 5.275, 6.013], [9.73, 3.684, 9.248], [5.749, 0.56, 13.463], [0.046, 7.358, 7.025], [2.231, 5.583, 10.263], [9.298, 4.604, 10.498], [7.828, 9.237, 7.615], [9.528, 9.408, 23.058], [3.703, 7.602, 18.843], [4.112, 5.838, 20.908], [0.14, 0.658, 22.778], [6.859, 7.658, 24.149], [5.708, 2.408, 24.588], [4.268, 2.406, 23.069], [2.9, 9.4, 24.531], [9.246, 9.445, 20.952], [0.455, 5.908, 24.594], [6.215, 7.431, 19.575], [5.708, 5.911, 24.588], [3.802, 2.869, 16.085], [1.749, 5.724, 16.303], [6.86, 4.159, 24.154], [2.898, 5.903, 24.542], [3.743, 9.374, 20.875], [0.141, 4.156, 22.782], [9.525, 2.408, 23.061], [2.57, 7.43, 20.49], [2.862, 0.656, 22.583], [5.388, 4.156, 22.772], [2.899, 2.398, 24.547], [3.867, 4.117, 18.87], [9.526, 5.908, 23.057], [4.045, 2.403, 21.005], [0.456, 2.405, 24.598], [1.396, 3.267, 17.916], [6.79, 9.83, 19.949], [1.357, 0.517, 19.054], [8.934, 8.093, 18.605], [8.998, 1.948, 14.416], [2.914, 4.322, 17.024], [9.302, 3.786, 18.823], [10.448, 9.491, 18.616], [5.389, 7.654, 22.763], [4.271, 5.904, 23.068], [2.865, 7.644, 22.582], [8.147, 2.412, 24.526], [8.033, 7.842, 20.329], [9.425, 2.379, 20.97], [1.602, 5.663, 20.133], [1.608, 7.653, 24.168], [1.606, 4.153, 24.174], [8.116, 4.158, 22.569], [5.244, 9.287, 17.104], [5.07, 5.864, 18.923], [8.115, 0.662, 22.569], [6.856, 0.659, 24.152], [8.854, 5.987, 20.774], [2.924, 0.809, 20.398], [8.147, 9.409, 24.519], [2.776, 4.087, 20.533], [1.548, 2.507, 20.611], [8.097, 0.723, 20.478], [2.863, 4.146, 22.59], [0.457, 9.406, 24.595], [4.272, 9.404, 23.06], [0.304, 2.119, 14.992], [1.608, 0.654, 24.17], [7.422, 2.118, 15.57], [0.144, 7.659, 22.773], [8.07, 4.043, 20.345], [5.708, 9.408, 24.581], [8.148, 5.912, 24.521], [1.042, 8.307, 19.743], [8.118, 7.656, 22.566], [9.255, 0.768, 18.769], [9.05, 0.116, 13.846], [5.386, 0.658, 22.767], [0.162, 2.306, 19.17], [5.076, 9.228, 19.029], [6.674, 4.739, 19.1], [4.531, 5.69, 17.007], [5.37, 3.016, 14.233], [3.077, 7.803, 16.202], [5.894, 2.366, 17.929], [1.0, 1.629, 12.275], [0.643, 9.116, 16.865], [3.986, 9.42, 12.303], [9.22, 3.234, 12.779], [10.381, 5.96, 18.086], [4.191, 0.581, 18.901], [10.005, 8.218, 13.888], [6.863, 9.623, 15.205], [7.388, 7.075, 14.688], [6.953, 2.312, 20.231], [2.094, 0.845, 16.058]]}, "structure_after_r2SCAN": {"cell_angstrom": [10.5, 10.5, 30.0], "elements": "O O O O O Si Si O Si Si Si O Si Si O O O Si O Si Si O O Si Si Si O O O O O Si O O O O O O O O Si O O O Si O O O O O O O O Si O O O Si Si O Si Si Si O Si O Si O O O O O Hf O O O Hf O Hf O O O O O O O Hf O O O Hf Hf O O O O Hf O O O O O O Hf Hf O Hf O Hf O O Hf O O Hf Hf O O Hf O Hf O Hf O Hf O Hf O O Hf O Hf O O Hf O O O O O O O Hf Hf O O Ba Ba Ba Ba O O O Ba O Ba Ba O O Ba", "tags": "1010110000001111001011010011000100110011101000010101110010110100101101102112222212121122122122212121111111122221112221122112111222121212212112111111111111111111", "positions_angstrom": [[10.189, 7.895, 11.46], [6.463, 9.793, 5.402], [8.629, 5.842, 12.82], [7.145, 3.904, 5.783], [6.019, 5.416, 12.873], [9.303, 0.78, 9.134], [5.062, 9.721, 6.24], [4.737, 3.018, 6.326], [2.286, 0.317, 6.32], [1.471, 7.931, 7.589], [6.609, 5.971, 8.675], [3.157, 4.156, 8.056], [2.084, 5.839, 11.863], [9.626, 4.718, 12.23], [1.139, 8.103, 9.148], [3.418, 5.097, 12.508], [5.326, 6.929, 8.301], [5.747, 4.28, 6.518], [2.321, 7.353, 12.334], [3.699, 2.698, 7.516], [0.383, 8.802, 10.401], [4.992, 4.004, 10.772], [3.79, 0.089, 5.684], [4.838, 5.354, 11.721], [8.681, 3.822, 6.351], [6.807, 9.943, 8.669], [9.9, 10.052, 9.949], [4.782, 6.856, 11.063], [4.597, 8.189, 6.13], [6.177, 4.528, 8.069], [0.676, 4.201, 8.695], [4.253, 2.576, 10.27], [8.748, 3.639, 7.971], [8.982, 10.395, 5.463], [0.71, 5.165, 12.367], [6.97, 6.264, 10.198], [1.889, 9.407, 7.031], [8.011, 6.479, 7.955], [9.808, 2.15, 9.866], [7.662, 0.74, 9.154], [2.157, 4.267, 9.335], [4.516, 2.015, 8.735], [3.029, 1.405, 13.139], [9.978, 0.842, 7.679], [9.97, 1.032, 6.063], [5.452, 10.163, 7.779], [8.366, 7.775, 5.64], [2.621, 2.982, 10.279], [2.732, 6.909, 7.336], [1.646, 9.649, 11.086], [0.962, 0.732, 5.456], [1.698, 9.44, 13.726], [4.708, 1.362, 11.19], [2.41, 8.988, 12.373], [9.45, 2.54, 5.704], [2.49, 1.681, 7.193], [6.929, 7.825, 12.252], [7.912, 9.303, 5.981], [6.238, 7.618, 10.818], [6.417, 8.954, 9.918], [9.066, 6.73, 6.695], [7.215, 6.545, 13.262], [4.341, 6.862, 6.991], [4.889, 5.607, 6.086], [4.304, 0.572, 12.617], [9.337, 5.275, 6.013], [9.732, 3.682, 9.274], [5.555, 0.64, 13.59], [0.046, 7.358, 7.025], [2.257, 5.592, 10.25], [9.333, 4.505, 10.613], [7.828, 9.237, 7.615], [8.934, 9.487, 22.495], [3.149, 7.653, 18.224], [3.55, 5.954, 20.353], [-0.453, 0.737, 22.216], [6.266, 7.737, 23.586], [5.114, 2.487, 24.025], [3.675, 2.485, 22.506], [2.306, 9.479, 23.968], [8.556, 9.523, 20.375], [-0.138, 5.988, 24.031], [5.645, 7.664, 19.152], [5.115, 5.99, 24.025], [3.252, 2.854, 15.785], [1.338, 5.796, 15.737], [6.266, 4.238, 23.591], [2.305, 5.982, 23.979], [3.27, 9.478, 20.321], [-0.452, 4.236, 22.219], [8.931, 2.488, 22.498], [2.056, 7.568, 19.96], [2.269, 0.736, 22.02], [4.794, 4.235, 22.209], [2.306, 2.478, 23.984], [3.454, 4.258, 18.434], [8.933, 5.988, 22.494], [3.426, 2.455, 20.386], [-0.138, 2.485, 24.035], [1.048, 3.947, 18.111], [6.18, 10.271, 18.924], [0.786, 0.708, 18.387], [8.426, 8.145, 18.066], [8.984, 2.261, 14.903], [2.424, 4.402, 16.604], [8.72, 3.886, 18.214], [9.904, 9.604, 18.142], [4.796, 7.734, 22.2], [3.677, 5.983, 22.505], [2.272, 7.723, 22.02], [7.553, 2.491, 23.963], [7.535, 7.829, 19.79], [8.902, 2.455, 20.357], [0.992, 5.904, 19.779], [1.014, 7.733, 23.604], [1.013, 4.232, 23.611], [7.522, 4.237, 22.006], [4.632, 9.382, 16.5], [4.556, 5.993, 18.492], [7.522, 0.741, 22.006], [6.263, 0.738, 23.589], [8.397, 6.072, 20.246], [2.27, 0.9, 19.889], [7.553, 9.488, 23.956], [2.054, 4.163, 19.896], [0.914, 2.487, 20.178], [7.529, 0.838, 19.906], [2.27, 4.225, 22.027], [-0.137, 9.485, 24.032], [3.679, 9.484, 22.497], [-0.104, 2.391, 16.282], [1.015, 0.733, 23.607], [7.135, 2.215, 15.596], [-0.45, 7.738, 22.21], [7.581, 4.147, 19.823], [5.114, 9.487, 24.018], [7.554, 5.991, 23.958], [0.574, 8.69, 19.425], [7.524, 7.735, 22.003], [8.693, 0.836, 18.208], [9.313, 0.524, 14.09], [4.792, 0.737, 22.204], [-0.397, 2.439, 18.57], [4.46, 9.366, 18.46], [6.197, 4.95, 18.667], [4.13, 5.625, 16.492], [5.132, 3.123, 14.226], [3.063, 7.622, 15.444], [5.236, 2.436, 17.764], [0.638, 1.315, 12.318], [0.126, 9.046, 16.434], [3.955, 9.484, 12.272], [9.461, 3.371, 13.129], [9.934, 6.027, 17.557], [3.419, 0.619, 18.248], [9.879, 8.317, 14.078], [6.792, 9.861, 15.388], [7.368, 7.171, 14.691], [6.409, 2.491, 19.898], [2.021, 0.593, 16.003]]}, "run_times": ["melt and quench of 2 cells with the learned potential PET-MAD, 64 runs (160 atoms): 2,282 to 7,462 s each on 4 vCPUs (AMD EPYC, Intel Xeon).", "r²SCAN relaxation, 126 runs (160 atoms): 100 to 864 s each on 16 vCPUs (AMD EPYC, Intel Xeon).", "HSE06 single point, 4 runs (160 atoms): 441 to 710 s each on 16 vCPUs (AMD EPYC, Intel Xeon)."]}